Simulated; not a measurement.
{"formula": "Ce6Os2Pb", "space_group": "C2/m", "property": "electric field gradients and quadrupole couplings", "method": {"name": "r²SCAN", "program": "dft", "known_error": "These runs use the DFT code's usual PAW data, as the ground state did."}, "notes": ["The gradients are for atoms at rest. Vzz is the tensor's principal value of largest size. A coupling is the size of eQVzz/h, for the isotope's tabulated quadrupole moment Q (Stone, IAEA, INDC(NDS)-0833, 2021). A site's number counts its element's sites in the structure's order.", "Spin–orbit coupling is left out, which can move the gradients at and beside Ce, Os and Pb. In our tests it moved some heavy elements' by next to nothing, and Bi's in Bi₂Se₃ by over half.", "We haven't compared a gradient at Os and Pb with measurement, so the known error doesn't cover it.", "The gradients are those of the magnetic state, whose order, uneven filling of the orbitals or slight distortion can give a site a gradient or an asymmetry that the structure's symmetry forbids. Where it makes a site's atoms differ, the largest is given. An NQR line leaves out the hyperfine field of that order, which would split it.", "The remaining notes are on the crystal's structure and ground state.", "r²SCAN leaves the 4f electron of trivalent Ce at the Fermi level, which can make an insulator a metal. A partly filled 4f shell has several states in r²SCAN, and a calculation can end in one that is up to 0.1 eV per atom above the lowest.", "r²SCAN can give a metal moments that are too large, or that the real one lacks, and can choose the wrong order."], "caution": "Some of these results are doubtful; see the notes after them.", "values": {"sites": {"Ce1": {"Vzz_1e21_V_per_m2": null}, "Ce2": {"Vzz_1e21_V_per_m2": null}, "Ce3": {"Vzz_1e21_V_per_m2": null}, "Os": {"Vzz_1e21_V_per_m2": 43.6, "asymmetry": 0.08, "Vzz_axis": "towards a neighbouring Ce", "isotope": "189Os", "quadrupole_coupling_size_MHz": 906, "highest_NQR_line_MHz": 453}, "Pb": {"Vzz_1e21_V_per_m2": -10.7, "asymmetry": 0.42}}}, "structure": {"cell": {"a": 10.565, "b": 4.919, "c": 9.006, "beta": 93.94}, "sites": [["Ce", "4i", 0.0625, 0, 0.3714], ["Ce", "4i", 0.2964, 0, 0.8854], ["Ce", "4i", 0.3971, 0, 0.3322], ["Os", "4i", 0.2655, 0, 0.6134], ["Pb", "2a", 0, 0, 0]], "relaxed_in": "r²SCAN", "starting_structure": "a calculated one from the Alexandria database"}, "ground_state": {"method": "r²SCAN", "program": "dft", "energy_above_hull_meV_per_atom": 20, "magnetic_order": "ferromagnetic", "kind_of_order_is_decided_in_this_method": false}, "notes_on_the_results": {"notes": ["In 10²¹ V/m², Vzz comes out as −11.5 (asymmetry 0.37) at Ce1, +22.7 (asymmetry 0.50) at Ce2 and +7.17 (asymmetry 0.50) at Ce3. That isn't given as a value, since the f shell may be partly filled, and this calculation can't be relied on for which of its orbitals are filled.", "By Löwdin's projections in the DFT code, Os's d orbitals hold 6.95 electrons, and dxy + dx²−y² − (dxz + dyz)/2 − dz² is +0.09, with z along the axis of Vzz. These counts move charge from anions to cations, so they compare only between sites with like neighbours, and to about 0.03 electron. A positive imbalance makes Vzz more positive, but uneven p orbitals, which aren't counted, often outweigh it.", "At Pb, a coarser mesh of k-points may change the gradient by up to a quarter, or by 0.04 × 10²¹ V/m² where it is small.", "The remaining notes are on the crystal's structure and ground state.", "The magnetic order is undecided, since the lowest states are too close to rank with confidence."]}, "run_times": {"this_property": ["r²SCAN single point with electric field gradients, 3 runs (9 atoms, 1,920 k-points, spin-polarised): 4.2 to 13 min each on 16 vCPUs (Intel Xeon), summing to 23 min.", "r²SCAN single point with electric field gradients on a coarser k-mesh as a check, 3 runs (9 atoms, 784 k-points, spin-polarised): 2.6 to 4.8 min each on 16 vCPUs (Intel Xeon), summing to 11 min.", "r²SCAN single point (9 atoms, 480 k-points, spin-polarised): 5.2 min on 16 vCPUs (Intel Xeon).", "Together these used 10 vCPU-hours."]}}